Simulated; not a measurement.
{"formula": "BaSbS2F", "space_group": "P4/nmm", "property": "electric field gradients and quadrupole couplings", "method": {"name": "r²SCAN", "program": "dft", "known_error": "In our tests on 74 crystals, 83 quadrupole couplings of various elements lay typically 10% from the measured ones, and within 25% four times in five, though small ones can be far off."}, "notes": ["The gradients are for atoms at rest. Vzz is the tensor's principal value of largest size. A coupling is the size of eQVzz/h, for the isotope's tabulated quadrupole moment Q (Stone, IAEA, INDC(NDS)-0833, 2021). A site's number counts its element's sites in the structure's order.", "Spin–orbit coupling is left out, which can move the gradients at and beside Sb. In our tests it moved some heavy elements' by next to nothing, and Bi's in Bi₂Se₃ by over half."], "caution": "The crystal's structure or ground state is in some doubt; see the notes after the results.", "structure": {"origin_choice": 2, "cell": {"a": 4.101, "c": 14.302}, "sites": [["Ba", "2c", 0.25, 0.25, 0.1139], ["Sb", "2c", 0.25, 0.25, 0.6275], ["S", "2c", 0.25, 0.25, 0.3847], ["S", "2c", 0.25, 0.25, 0.7934], ["F", "2a", 0.75, 0.25, 0]], "relaxed_in": "r²SCAN", "starting_structure": "a calculated one from the Open Quantum Materials Database"}, "values": {"sites": {"Ba": {"Vzz_1e21_V_per_m2": 0.53, "asymmetry": 0.0, "isotope": "137Ba", "quadrupole_coupling_size_MHz": 3.0, "highest_NQR_line_MHz": 1.5}, "Sb": {"Vzz_1e21_V_per_m2": -28.4, "asymmetry": 0.0, "Vzz_axis": "along c (towards a neighbouring S)", "isotope": "121Sb", "quadrupole_coupling_size_MHz": 373, "highest_NQR_line_MHz": 112}, "S1": {"Vzz_1e21_V_per_m2": -15.9, "asymmetry": 0.0, "isotope": "33S", "quadrupole_coupling_size_MHz": 26.6, "highest_NQR_line_MHz": 13.3}, "S2": {"Vzz_1e21_V_per_m2": 12.5, "asymmetry": 0.0, "isotope": "33S", "quadrupole_coupling_size_MHz": 21.0, "highest_NQR_line_MHz": 10.5}, "F": {"Vzz_1e21_V_per_m2": 1.53, "asymmetry": 0.0}}}, "ground_state": {"method": "r²SCAN", "program": "dft", "energy_above_hull_meV_per_atom": 96, "magnetic_order": "none"}, "notes_on_the_results": {"notes": ["By Löwdin's projections, Sb's p orbital along the axis of Vzz holds 0.84 electrons, and the two across it 0.74 each on average. These counts move charge from anions to cations, so they compare only between sites with like neighbours, and to about 0.03 electron. In our tests an imbalance of under 0.2 electron followed the gradient poorly.", "The remaining notes are on the crystal's structure and ground state.", "The crystal lies 96 meV per atom above another structure of this formula, one built by analogy with a form of BaSbSe₂F, in space group P-1.", "In r²SCAN, a gap as narrow as this crystal's is often half the real one, or less."]}, "run_times": {"this_property": ["r²SCAN single point with electric field gradients (10 atoms, 243 k-points): 10 s on 4 vCPUs (AMD EPYC).", "r²SCAN single point (10 atoms, 243 k-points): 11 s on 4 vCPUs (AMD EPYC).", "Together these used 84 vCPU-seconds."]}}